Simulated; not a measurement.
{"formula": "La4RhPd3", "space_group": "Pmm2", "property": "orbital make-up of the electronic states", "method": {"name": "r²SCAN, with Löwdin's projections of the states", "program": "our DFT code", "known_error": "In our tests on 61 crystals, our DFT code and VASP agreed within 0.05 eV on a centre and 1 point on a share nine times in ten, but another choice of orbitals often changes a share by 10 to 60% of itself, and typically moves a centre by 0.1 eV, or by 0.3 for an early metal's d and 0.7 for a metal's p."}, "notes": ["Our DFT code projects the states on free atoms' orbitals, made orthogonal by Löwdin's method, and our own script averages over energy, so counts and shares are approximate.", "A shell's centre is the mean energy of the middle 80% of its filled states, over all its element's atoms, and its marks are the means around their 10% and 90% points. Its count includes its share of the bonds, so a formally empty shell has one too.", "Energies are from the Fermi level, and states are counted down to −12 eV, or −17 for La 5d. A shell may have gaps between its marks, so its centre is a mean and needn't be a level. Weight in a distant band can pull a mark far out, and the centre too.", "Densities of states are of both spins, and are converged to about 5%, except beside narrow peaks and in dips. Those at the Fermi level are averaged over about 0.1 eV, so beside a steep edge they take in its tail.", "The rest of the states lies in shells that aren't named, such as most elements' outer s, or in no orbital, as between the atoms. Most metals' empty p shells aren't projected on, so their neighbours' counts and shares take in part of that weight.", "The d shell of La is wide enough to take in part of the neighbours' states, so its weight in the filled states and at the Fermi level can be too high.", "The f shell of La is empty in the free atom, so its count is mixed in from other states, and its weight in the filled states and at the Fermi level depends much on the projection."], "structure": {"cell": {"a": 3.972, "b": 4.604, "c": 10.972}, "sites": [["La", "1a", 0, 0, 0], ["La", "1b", 0, 0.5, 0.2801], ["La", "1c", 0.5, 0, 0.5213], ["La", "1d", 0.5, 0.5, 0.7847], ["Rh", "1a", 0, 0, 0.7481], ["Pd", "1b", 0, 0.5, 0.5618], ["Pd", "1c", 0.5, 0, 0.2343], ["Pd", "1d", 0.5, 0.5, 0.0629]], "relaxed_in": "r²SCAN", "starting_structure": "a calculated one from the Alexandria database"}, "values": {"filled_shells": {"La 5d": {"electrons_per_atom": 2.1, "centre_eV": -2.21, "lower_mark_eV": -4.0, "upper_mark_eV": -0.3}, "La 4f": {"electrons_per_atom": 0.2, "centre_eV": -2.21, "lower_mark_eV": -3.8, "upper_mark_eV": -0.3}, "Rh 4d": {"electrons_per_atom": 8.4, "centre_eV": -2.32, "lower_mark_eV": -3.4, "upper_mark_eV": -1.5}, "Pd 4d": {"electrons_per_atom": 9.2, "centre_eV": -3.4, "lower_mark_eV": -4.0, "upper_mark_eV": -2.5}}, "states_at_the_fermi_level_per_eV_per_atom": 0.64, "mean_states_per_eV_per_atom_in_ranges_from_the_fermi_level": {"−1.5 to 0 eV": 0.49, "−0.3 to 0 eV": 0.63, "0 to 0.3 eV": 0.69, "0 to 1.5 eV": 0.97}, "shares_at_the_fermi_level_percent": {"La 5d": 63, "La 4f": 6, "Pd 4d": 5, "Rh 4d": 4, "the rest": 22}, "states_at_the_fermi_level_per_eV_per_atom_of_its_element": {"La 5d": 0.81, "La 4f": 0.073, "Rh 4d": 0.19, "Pd 4d": 0.092}}, "ground_state": {"method": "r²SCAN", "program": "our DFT code", "energy_above_hull_meV_per_atom": 3, "magnetic_order": "none"}, "notes_on_the_results": {"notes": ["Within 1.5 eV of the Fermi level the density of states, per eV and atom and averaged over about 0.1 eV, is highest (1.60) at the upper end of that range. Within 1.5 eV of the Fermi level it is lowest (0.12) at −0.80 eV."]}, "run_times": {"this_property": ["Our DFT code, r²SCAN single point with density of states (8 atoms, 288 k-points, 1,428-point k-mesh for the density of states): 55 s on 16 vCPUs (AMD EPYC)."]}}